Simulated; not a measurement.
{"film": "amorphous In₂O₃", "defect": "an oxygen vacancy", "method": "Plane-wave PAW DFT in VASP 6.6.1, with the potentials In_d, Ga_d_GW, Zn, O and H, at 450 eV, in a periodic amorphous cell of about 72 metal atoms, made self-consistent at the one k-point (¼, ¼, ¼). Each run begins with a rough one in PBEsol, which in a charged cell gives a BRMIX warning, as it starts from neutral atoms. Every run is a single point at a structure that r²SCAN relaxed in our DFT code, in a cell that a learned potential had quenched. A defect's structure is a minimum from a search about one site. It needn't be the lowest there, nor its charge the stable one. The cell has one defect for about 100 O, and a uniform background cancels any charge. Its O are matched to the perfect film's by the least movement, which also names any vacant site, and a distance from the defect is from the nearest of that site and its H. r²SCAN and LAK are meta-GGAs, and HSE06 is a screened hybrid. A shift is a core electron's binding energy, as XPS sees it, less its element's mean in the perfect cell. An initial-state shift has no hole, and is that of the depth of r²SCAN's 1s level, for the metals too. A shift with the hole comes from the cost in total energy of taking an electron from one atom's O 1s, In 3d, Ga 2p or Zn 2p shell and out of the cell, while the valence electrons relax, without spin, and the atoms and the other core electrons are held. That cost less the 1s level's depth is set against its mean over eight O, or two atoms of that metal, drawn at random from the perfect cell, and the difference is added to the initial-state shift. A defect's cell is aligned with the perfect one on the levels of the half of the atoms that lie furthest from the defect. The atoms described are any hydroxyl's O, the nearest metal to any H on metal and, where electrons are trapped, the nearby metal or pair of metals whose spheres gain most s electrons in r²SCAN. Beside an H, those must also match the metals that hold the electrons in our DFT code. If that leaves no O or no metal, the most changed one is added, which is that within 4 Å whose 1s level the defect moves most, up or down. In, Ga and Zn count as bonded to O within 2.65, 2.35 and 2.5 Å, and to H within 2.45, 2.2 and 2.25, and H to O within 1.3.", "film's_making": "The film is modelled by 7 cubic, periodic and stoichiometric cells of 180 atoms, with no surface and no hydrogen of their own. A learned potential cooled each from a melt, at 30 K/ps from 1,900 to 700 K, at no pressure. Most compositions were cooled more slowly, but those like this one then tend to crystallise. 5 more of this film's cells were dropped for beginning to crystallise. r²SCAN relaxed the cells to zero pressure, though a cube keeps a shear stress of about 1 GPa, and aged them: it put a vacancy (neutral, and +2) or a proton at each O, or a hydride beside each metal atom, relaxed, undid that and relaxed again, and kept any form that was over 0.04 eV lower with no O–O or metal–metal bond. A wider search can still find lower ones. A sputtered or ALD film isn't made so, and its structure may differ.", "known_errors": "An initial-state shift can have the wrong sign beside a defect: in our first 450 or so defects, r²SCAN's hole added 0.4 to 1.0 eV at a hydroxyl, and took 0.3 to 1.0 eV from a metal with trapped electrons, 0.2 ± 0.1 from a hydride's metal and 0.1 ± 0.2 from an O beside a vacancy. Beside a charged defect that was alone, with no free carriers, the shifts would be roughly 0.2 eV higher for each positive charge and lower for each negative one, which can be 100% of them, and that isn't added. The few drawn atoms leave the zero of the shifts with a hole unsure by about 0.04 eV, or 8% of a shift of 0.5 eV. In five defects' cells, a cutoff of 600 eV or four k-points moved r²SCAN's shifts by at most 0.01 eV, or 2% of their mean size. Between gases, such shifts were within about 5% of those of PySCF with all electrons, though each metal had only two or three gases. No larger cell was tried, and no second code has repeated a film.", "lab_check": "Against hydroxyls' measured O 1s shifts in eight crystalline hydroxides and oxyhydroxides, r²SCAN's were 14% (0.16 eV) off on average, mostly too small, which passes our bar of 25%. LAK's and HSE06's were 12% off. In amorphous InGaZnO₄, ZnGa₂O₄ and ZnAl₂O₄, seven separations of O 1s from a metal's line, less the same in that metal's own oxide, were 92% (0.23 eV) off in r²SCAN, which misses that bar, though the sources themselves scatter by 0.1 to 0.3 eV. The shifts of metal–metal bonds in GaSe and InSe had the right sign and were 33% too small, but are too few for a test. No shift at a vacancy or a hydride was checked.", "series": "XPS shifts: oxygen vacancies in amorphous In₂O₃", "cell": {"name": "cell 5, site 125", "atoms_with_no_defect": "In72 O108", "side_Å": 13.43, "film's_density_g/cm³": 6.77}, "charge": "+2", "metals_about_the_vacant_site_in_the_perfect_film": "In4", "atoms_within_4_Å_of_the_defect_or_described_below,_by_their_numbers_in_this_cell,_xyz_in_Å": "the vacant site: 0.00 0.00 0.00; O 155: -2.17 0.54 -0.63; In 0: -1.86 -1.62 0.07; In 39: -0.92 2.20 -0.68; In 10: -0.59 0.18 2.45; O 149: 2.18 0.90 0.93; O 142: -0.74 2.02 1.50; In 61: 2.55 -0.25 -0.70; O 77: 1.37 -1.60 -2.03; O 157: 0.58 -1.47 2.62; O 104: -1.67 -1.76 -2.12; O 129: -2.31 -1.03 2.03; O 105: -0.67 -3.27 0.45; O 146: 2.55 -2.24 0.17; In 30: 1.39 2.60 1.85; O 90: 0.71 3.48 -0.18; In 27: 0.88 -3.32 -0.93; In 52: 0.13 -1.34 -3.64", "about_this_form": ["A wider search in r²SCAN has since found a lower form at this site and charge."], "atoms": [{"line": "O 1s of atom 155", "is": "the most changed O within 4 Å", "neighbours_(and_how_many_O_each_metal_has)": "In at 2.08 Å (5 O), In at 2.20 Å (6 O), In at 2.29 Å (5 O), In at 2.45 Å (6 O)", "from_the_defect_Å": 2.32, "in_the_perfect_film": "In at 2.10 Å (6 O), In at 2.11 Å (6 O), In at 2.23 Å (6 O), In at 2.32 Å (6 O)", "moved_from_there_Å": 0.37, "initial-state_shift_in_r²SCAN_eV": 0.25, "of_which_the_change_from_the_perfect_film_eV": 0.76, "shift_with_the_hole_eV": {"r²SCAN": 0.1, "LAK": 0.1, "HSE06": 0.11}}, {"line": "In 3d of atom 0", "is": "the most changed metal within 4 Å", "neighbours": "O at 2.06, 2.08, 2.09, 2.20 and 2.29 Å; nearest metal In at 3.00 Å", "from_the_defect_Å": 2.47, "in_the_perfect_film": "O at 2.14, 2.14, 2.17, 2.21, 2.22 and 2.32 Å; nearest metal In at 3.00 Å", "moved_from_there_Å": 0.27, "initial-state_shift_in_r²SCAN_eV": 0.1, "of_which_the_change_from_the_perfect_film_eV": 0.47, "shift_with_the_hole_eV": {"r²SCAN": 0.06, "LAK": 0.04, "HSE06": 0.09}}], "other_atoms_within_4_Å": {"columns": "the atom (and its neighbours), its distance from the defect in Å, its initial-state shift in r²SCAN, and the change in that from the perfect film, in eV", "rows": ["In 39 (5 O, was 6 O) 2.48 0.48 0.39", "In 10 (5 O, was 6 O) 2.52 0.10 0.34", "O 149 (In3) 2.53 0.01 0.47", "O 142 (In4) 2.62 0.32 0.48", "In 61 (5 O) 2.66 0.26 0.38", "O 77 (In4) 2.92 0.53 0.27", "O 157 (In3) 3.06 -0.02 0.24", "O 104 (In4) 3.22 0.16 0.23", "O 129 (In3) 3.24 -0.27 0.33", "O 105 (In3, was In4) 3.37 0.16 0.20", "O 146 (In4) 3.40 0.24 0.10", "In 30 (6 O) 3.48 0.12 0.09", "O 90 (In4) 3.56 0.31 0.25", "In 27 (5 O) 3.56 0.28 0.10", "In 52 (5 O) 3.89 -0.09 0.14"]}, "initial-state_shifts_in_r²SCAN_of_the_cell's_107_O": {"mean_change_from_the_perfect_film_of_the_10_within_4_Å_eV": 0.33, "greatest_eV": {"here": 0.7, "at_the_same_sites_in_the_perfect_film": 0.71}, "number_over_+0.8_eV": {"here": 0, "at_the_same_sites_in_the_perfect_film": 0}}, "rough_addition_to_the_shifts_beside_the_defect_if_it_were_alone,_with_no_background_or_free_carriers,_as_a_point_charge_in_the_film's_calculated_static_permittivity_eV": 0.31, "mean_seconds_for_one_hole_on_16_vCPUs,_with_the_last_two_starting_from_r²SCAN's_orbitals": {"the start in PBEsol": 264, "r²SCAN": 398, "LAK": 536, "HSE06": 2435}, "run_times": ["r²SCAN ground state, with core levels and field gradients, in VASP, 2 runs (179 to 180 atoms): 463 to 911 s each on 16 vCPUs (AMD EPYC).", "single points with a core hole in r²SCAN, then LAK, then HSE06, in VASP, 2 runs (179 atoms): 3,519 to 3,751 s each on 16 vCPUs (AMD EPYC).", "LAK ground state, with core levels and field gradients, in VASP (179 atoms): 899 s on 16 vCPUs (Intel Xeon).", "HSE06 ground state, with core levels and field gradients, in VASP (179 atoms): 2,507 s on 16 vCPUs (AMD EPYC)."]}